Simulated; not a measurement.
{"formula": "Rb2CaEuBi2", "space_group": "P-4m2", "property": "magnetic ground state among collinear orders", "method": {"name": "r²SCAN+rVV10", "program": "dft", "known_error": "On compounds whose moments are Eu's in our tests, it told rightly whether a magnet has a net moment or is an antiferromagnet in 40 of 65, gave a net moment to 25 of the 51 antiferromagnets, and gave moments to all 6 that have no magnetic order. Its competing phases and elements may have used any of our builds. Put on one zero, their energies agreed within 0.13 meV per atom in nine of ten, but about one magnetic run in fifty ended in another state."}, "notes": ["The moments are spins alone, and a site's is that within a sphere whose radius is about 0.4 of its atom's shortest bond.", "The values with spin–orbit coupling rest on a further run, with no atom moved and the spins started along c. All the others leave it out.", "r²SCAN can make the volume of a compound of divalent Eu 5% too small.", "r²SCAN puts europium's filled 4f states too high, so the real gap may be much wider than r²SCAN's.", "The ground state's two gaps alone don't show whether spin–orbit coupling has inverted the bands.", "With spin–orbit coupling a gap in r²SCAN+rVV10 is usually too narrow, unless the bands are inverted, so it needn't be nearer the real one than the gap without."], "caution": "Some of these results are doubtful; see the notes after them.", "values": {"magnetic_order": "antiferromagnetic", "kind_of_order_is_decided_in_this_method": true, "net_moment_μB_per_formula_unit": 0.0, "site_moments_μB": {"Eu": [6.94, -6.94]}, "with_spin_orbit": {"sizes_of_spin_moments_μB": {"Eu": 6.91}}, "without_it_on_the_same_k_points": {"sizes_of_spin_moments_μB": {"Eu": 6.94}}, "list_of_orders": [{"order": "the ground state's order (spins opposed in all of the Eu–Eu pairs at 5.50 Å and all at 8.65 Å)", "energy_meV_per_magnetic_atom": -7.3}, {"order": "spins opposed in all of the Eu–Eu pairs at 5.50 Å and none at 8.65 Å", "energy_meV_per_magnetic_atom": -7.2}, {"order": "spins opposed in half of the Eu–Eu pairs at 5.50 Å and none at 8.65 Å", "energy_meV_per_magnetic_atom": -3.4}, {"order": "spins opposed in half of the Eu–Eu pairs at 5.50 Å and all at 8.65 Å", "energy_meV_per_magnetic_atom": -3.3}, {"order": "parallel spins", "energy_meV_per_magnetic_atom": 0}]}, "structure": {"cell": {"a": 5.496, "c": 8.646}, "sites": [["Rb", "2g", 0, 0.5, 0.3653], ["Ca", "1a", 0, 0, 0], ["Eu", "1b", 0.5, 0.5, 0], ["Bi", "2g", 0, 0.5, 0.796]], "relaxed_in": "r²SCAN+rVV10", "starting_structure": "a calculated one from the Open Quantum Materials Database"}, "ground_state": {"method": "r²SCAN+rVV10", "program": "dft", "energy_above_hull_meV_per_atom": 9}, "notes_on_the_results": {"notes": ["By their coarse meshes of k-points, the list's energies can be several meV off.", "Spins are opposed in all of the Eu–Eu pairs at 5.50 Å and in none at 7.77 Å. The spins form alternating (111) layers, 3.5 Å apart.", "This is the lowest state found from six collinear starts. The list's distances and energies, per Eu, are from rougher runs with fewer k-points, on the structure relaxed from parallel spins. With the full k-points, and relaxed only where that promised a gain, this state lies 6.8 meV per Eu below parallel spins. Relaxing this order promised next to no gain, so its structure is the one to which the parallel start relaxed. The list leaves out further states, from −0.4 up."]}}